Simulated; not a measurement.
{"formula": "Sr4V3O10", "space_group": "Immm", "property": "Bader charges", "method": {"name": "r²SCAN+U (U = 1 eV on V), with Bader's analysis of the density", "program": "our DFT code", "known_error": "In our tests on over 100 crystals, our DFT code's and VASP's mean charges of an element differed by 0.01 e in the median, and by about 0.3 e at most, in perchlorates, where our DFT code's match a calculation with all the electrons."}, "notes": ["Sites are numbered by element in the order of the structure's list, and are given only where an element's atoms differ by 0.05 e or more.", "A Bader charge is not an oxidation state: in a salt it's usually smaller, and in an alloy it also counts how the atoms share the space.", "Our own script averages the atoms' charges, and gives any maximum of the density on a bond between two like atoms of a non-metal or metalloid to those atoms.", "Electrons between the atoms, as in an electride, count as an atom's unless the density has a maximum there.", "The remaining notes are on the crystal's structure and ground state.", "r²SCAN+U can choose the wrong magnetic order, or give one to a crystal that really has none.", "A U can give moments to a compound with one d electron that really has none, as it does the metal SrVO₃, and VO₂, whose ions really pair.", "With a U, an order of the d orbitals can distort a crystal far more than it really does."], "caution": "The crystal's structure or ground state is in some doubt; see the notes after the results.", "structure": {"cell": {"a": 3.845, "b": 3.898, "c": 27.655}, "sites": [["Sr", "4i", 0, 0, 0.2988], ["Sr", "4i", 0, 0, 0.4306], ["V", "2a", 0, 0, 0], ["V", "4i", 0, 0, 0.1389], ["O", "2b", 0, 0.5, 0.5], ["O", "2d", 0.5, 0, 0.5], ["O", "4i", 0, 0, 0.0718], ["O", "4i", 0, 0, 0.2078], ["O", "4j", 0.5, 0, 0.1389], ["O", "4j", 0.5, 0, 0.3609]], "relaxed_in": "r²SCAN+U (U = 1 eV on V)", "starting_structure": "a calculated one from the Materials Project"}, "values": {"mean_charges_e": {"Sr": 1.61, "V": 2.19, "O": -1.3}, "charges_of_unlike_sites_e": {"V1": 2.13, "V2": 2.23, "O1": -1.28, "O2": -1.32, "O3": -1.26, "O4": -1.35, "O5": -1.28, "O6": -1.31}, "mean_basin_volumes_Å3": {"Sr": 15.6, "V": 6.7, "O": 12.5}}, "ground_state": {"method": "r²SCAN+U", "program": "our DFT code", "energy_above_hull_meV_per_atom": 10, "magnetic_order": "antiferromagnetic"}, "notes_on_the_results": {"notes": ["The remaining notes are on the crystal's structure and ground state.", "The crystal's structure is within 0.1 Å of space group I4/mmm.", "The crystal's relaxation began in space group I4/mmm with 17 atoms in the primitive cell, and didn't keep that symmetry.", "The crystal comes out as a metal with its U, which suits insulators: a U favours moments, and an order of charges or orbitals that would open a gap can be missed."]}, "run_times": {"this_property": ["Our DFT code, r²SCAN+U single point with Bader charges (34 atoms, 225 k-points, spin-polarised): 2.3 min on 16 vCPUs (Intel Xeon)."]}}